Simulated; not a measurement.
{"formula": "CrRuRh2", "space_group": "I4/mmm", "property": "plasma frequency and Fermi velocity", "method": {"name": "r²SCAN", "program": "The DFT code and BoltzTraP2 26.3.1", "known_error": "In our tests on 28 metals, its plasma frequencies missed the measured ones by 13% in the median and were mostly too high, most of all in the magnets Fe and FeSn, at 1.7 and 2.6 times the measured."}, "notes": ["BoltzTraP2 interpolated the bands from 450 irreducible k-points. The sums over the Fermi surface are at 300 K, without spin–orbit coupling. The plasma frequency is Drude's, unscreened. All electrons are taken to have one mean free path λ, which isn't calculated. Correlations that make electrons heavier are left out.", "These are the figures of the magnetic order that is given, and can change much with that order.", "The remaining notes are on the crystal's structure and ground state.", "r²SCAN puts the magnetic metals Cr, Fe and Co too low in energy beside many of their compounds, so one that has been made can seem unstable, most of all where that element is among its competing phases.", "r²SCAN can give a metal moments that are too large, or that the real one lacks, and can choose the wrong order."], "caution": "The crystal's structure or ground state is in some doubt; see the notes after the results.", "values": {"plasma_frequency_eV": 5.38, "rms_fermi_velocity_1e5_m_per_s": 4.87, "resistivity_times_mean_free_path_1e-16_ohm_m2": 8.67, "lowest_plasma_frequency_eV": 4.09, "highest_plasma_frequency_eV": 5.92, "resistivity_times_mean_free_path_along_best_axis_1e-16_ohm_m2": 7.06, "resistivity_times_mean_free_path_along_worst_axis_1e-16_ohm_m2": 16.0}, "structure": {"cell": {"a": 3.782, "c": 7.594}, "sites": [["Cr", "2a", 0, 0, 0], ["Ru", "2b", 0, 0, 0.5], ["Rh", "4d", 0, 0.5, 0.25]], "relaxed_in": "r²SCAN", "starting_structure": "a calculated one from the Alexandria database"}, "ground_state": {"method": "r²SCAN", "program": "dft", "energy_above_hull_meV_per_atom": 43, "magnetic_order": "antiferromagnetic"}, "notes_on_the_results": {"notes": ["The plasma frequency is 5.92 eV in the ab plane and 4.09 along c, with a root mean square of 5.38. On their own k-mesh, these sums have 0.63 states per eV and atom at the Fermi level.", "The resistivity times λ is 7.06 × 10⁻¹⁶ Ω m² in the ab plane and 16.0 along c, with a harmonic mean of 8.67.", "The remaining notes are on the crystal's structure and ground state.", "The ground state leaves out spin–orbit coupling, which is strong on Ru, and can change or remove the moments, and with them the order and any gap."]}, "run_times": {"this_property": ["r²SCAN single point with band energies, 5 runs (8 atoms, 810 k-points, spin-polarised): from 16 s (bands at 75 k-points) to 54 s (bands at 320 k-points) on 16 vCPUs (Intel Xeon), summing to 2.9 min.", "BoltzTraP2, band interpolation and Boltzmann transport, 3 runs (8 atoms): from 8 s (18 bands, 75 irreducible k-points) to 13 s (22 bands, 450 irreducible k-points) on 4 vCPUs (Intel Xeon), summing to 33 s.", "Together these used 48 vCPU-minutes."]}}